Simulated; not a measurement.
{"formula": "Al5As3Se3", "space_group": "Pmm2", "property": "piezoelectric response", "method": {"name": "r²SCAN, from the Berry phases and stresses of strained cells, the Born charges and the vibrations at Γ, at 0 K", "program": "dft", "known_error": "In our tests of r²SCAN on three crystals like wurtzite, d₃₃ was 2 to 20% from the measured one, and a soft crystal's coefficients, or those whose electrons' and atoms' parts largely cancel, can be much further off."}, "notes": ["The coefficients are the independent ones of one domain, in Voigt's notation, with x along a and y in the plane of a and b. e is for a held strain, and d for a free crystal. Both change sign in the inverted crystal.", "The remaining notes are on the crystal's structure and ground state.", "The gap in r²SCAN is typically 20 to 30% too narrow, by our tests."], "caution": "Some of these results are doubtful; see the notes after them.", "values": {"largest_longitudinal_e_C_per_m2": 0.15, "largest_longitudinal_d_pC_per_N": 2.1, "largest_shear_d_pC_per_N": 5.2, "size_of_hydrostatic_d_pC_per_N": 0.6, "largest_longitudinal_g_mV_m_per_N": 26.9, "largest_thickness_coupling_k2_percent": 0.3, "largest_shear_thickness_coupling_k2_percent": 1.1, "largest_clamped_film_e31f_C_per_m2": 0.16, "largest_harvesting_figure_GPa": 0.33, "e_C_per_m2": {"e15": -0.13, "e24": -0.17, "e31": -0.06, "e32": -0.05, "e33": -0.01}, "d_pC_per_N": {"d15": -3.0, "d24": -5.2, "d31": -0.5, "d32": -0.5, "d33": 0.4}, "elastic_constants_GPa": {"C11": 118, "C12": 13.7, "C13": 35.8, "C22": 110, "C23": 34.3, "C33": 78.9, "C44": 33.4, "C55": 42.5, "C66": 15.1}}, "structure": {"cell": {"a": 3.951, "b": 11.841, "c": 5.663}, "sites": [["Al", "1a", 0, 0, 0], ["Al", "2g", 0, 0.3418, 0.01], ["Al", "2h", 0.5, 0.1692, 0.5038], ["As", "1c", 0.5, 0, 0.255], ["As", "2g", 0, 0.1722, 0.7573], ["Se", "1b", 0, 0.5, 0.768], ["Se", "2h", 0.5, 0.3404, 0.2706]], "relaxed_in": "r²SCAN", "starting_structure": "a calculated one, made by putting other elements into a structure from the Materials Project or the Crystallography Open Database and relaxing it with the learned potential PET-OMat"}, "ground_state": {"method": "r²SCAN", "program": "dft", "energy_above_hull_meV_per_atom": 6, "magnetic_order": "none"}, "notes_on_the_results": {"notes": ["The longitudinal e is largest in size along (x, y, z) = (0.00, 0.81, 0.58), at −0.15 C/m². Of that, +0.62 comes from the electrons with the atoms held, and −0.77 from the atoms' shifts.", "A plate's most nearly longitudinal thickness vibration has a coupling k² of up to 0.3%, with the plate's normal along (x, y, z) = (0.36, 0.73, 0.58). Along it, the static permittivity with the cell held is 8.9, and the stiffness against stretching is 95 GPa. A shear thickness vibration's k² is up to 1.1%, with the normal along b. Its motion is along (x, y, z) = (0.00, 0.00, 1.00), with an e of 0.17 C/m² in size and a stiffness at zero field of 33.4 GPa. The static permittivity along that normal is 8.7.", "In a film that its substrate holds in the plane, the transverse coefficient e₃₁,f, which is the charge on its faces for a stretch in the plane, is up to 0.16 C/m² in size, with the film's normal along (x, y, z) = (0.00, 0.80, 0.61). With that normal, e₃₁,f is +0.16 C/m² for a stretch along (x, y, z) = (0.00, −0.61, 0.80), against +0.01 for one across that. Of the +0.16, −0.50 comes from the electrons with the atoms held, and +0.66 from the atoms' shifts, to which the vibration at 354 cm⁻¹ (81% Al and 12% As, by kinetic energy) gives +0.37. The harvesting figure e₃₁,f²/ε is up to 0.33 GPa, with the normal along (x, y, z) = (0.00, 0.80, 0.61), where the film's relative permittivity is 8.7.", "In size, the largest longitudinal d is 2.1 pC/N, along (x, y, z) = (0.00, 0.83, 0.56). The largest voltage coefficient g of a plate with electrodes on its faces, which is d over the free crystal's permittivity, both along its normal, is 26.9 mV m/N, along (x, y, z) = (0.00, 0.83, 0.56). The largest shear coefficient of any cut is 5.2 pC/N in size, with the field along b, and the shear in a plane that contains the field. The hydrostatic coefficient, which is the polarisation that an equal pressure on all sides gives, is 0.6 pC/N in size. For a field along the polar axis, in whichever sense gives the larger result, the least of the three principal strain coefficients is −0.4 pC/N. That is no further from zero than its error of 0.8 pC/N, so its sign isn't settled.", "The electrons' and the atoms' parts largely cancel, so e and the figures that follow from it are rough."]}, "run_times": {"this_property": ["r²SCAN DFPT Γ-point phonons, permittivity and Born charges with their ground state (11 atoms, 60 k-points, further k-points of its own for the field's response): 66 s on 16 vCPUs (AMD EPYC).", "r²SCAN single point with Berry-phase polarisation, 7 runs (11 atoms, 162 k-points): 41 to 70 s each on 4 vCPUs (AMD EPYC), summing to 5.9 min.", "Together these used 41 vCPU-minutes."]}}